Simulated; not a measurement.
{"material": "AlN with Fe on 25% of the cation sites, stress-free", "wanted": "its permittivity, stiffness and piezoelectric constants", "series": ["AlN with 12 X on cation sites, in a cell of 48 formula units, stress-free: the element X changes", "AlN with n Fe on cation sites, in a cell of 48 formula units, stress-free: the number n changes"], "method": "Plane-wave PAW DFT in our DFT code, at 0 K, in a neutral periodic cell of 48 formula units, Al36Fe12N48, with a smooth cutoff centred at 570 eV (510 in HSE06). Structures were searched with the learned potential PET-MAD, and relaxed on the forces of r²SCAN+rVV10. The cations are in one fixed quasi-random arrangement. The cell's a and c are relaxed, and it keeps its hexagonal shape. The moments of Fe start high and parallel, and there is no Hubbard U. Values in r²SCAN, PBEsol, LDA and HSE06 are each relaxed again in that functional, on its own lattice. Gaps are between the last filled and the first empty level on four k-points that include Γ, after a search for lower electronic states. Optical permittivities and Born charges are by perturbation theory, on k-points that our DFT code refines. The ions' harmonic response, the stiffness and the Berry phases are by finite differences on the k-point (¼, ¼, ¼), and in HSE06 on those four points.", "definitions": "Permittivities are relative and at fixed strain, stiffnesses are at fixed field, and piezoelectric constants are the proper ones. All are those of one domain, with no part from moving walls, hopping defects or a change of phase. Axis 3 is c, from a cation to the anion that it bonds along c, and the tensors are averaged about it. d33f = e33/C33 and e31f = e31 − e33·C13/C33 are a clamped film's, kt² = e33²/(e33² + ε₀·ε33·C33), and the sound speed is the longitudinal one at open circuit. The effective polar frequency is that at which one vibration with all the Born charges' strength would give the ions' part of the permittivity. The shifts are means along axis 3, for a field or a strain along it, and linearity is tested only there. Coordinations are Hoppe's effective ones.", "known_errors": ["Mean errors of r²SCAN+rVV10 against measurements at room temperature, with marks that were set beforehand: undoped wurtzites' stiffness, 5% on 15 values (mark 10%); undoped wurtzites' piezoelectric constants, 17% on 6 values (mark 20%); undoped wurtzites' static permittivity, 8% on 5 values (mark 15%); AlScN's stiffness, 5% on 14 values (mark 10%) and 8% on 6 changes with doping (mark 50%); AlScN's piezoelectric constants e, 10% on 11 values (mark 20%) and 22% on 2 changes with doping (mark 50%); AlScN's piezoelectric constants d, 13% on 7 values (mark 30%); d33 in wurtzite alloys other than AlScN, 57% on 4 values (mark 30%), which misses; their gain in d33, 37% on 6 changes with doping (mark 50%); AlN alloys' coupling, 36% on 7 values (mark 30%) and 65% on 2 changes with doping (mark 50%), which misses; AlN alloys' sound speed, 6% on 5 values (mark 7%) and 20% on 3 changes with doping (mark 50%); AlN alloys' static permittivity, 19% on 8 values (mark 20%); wurtzites' optical permittivity, 12% on 11 values (mark 10%) and 37% on 5 changes with doping (mark 50%), which misses.", "For AlN and its alloys alone, the sizes were off by these amounts: static permittivity −35 to +15% (9 values); constants e −13 to +24% (14 values); constants d −22 to +28% (9 values); coupling −4 to +94% (7 values); stiffness −16 to +14% (19 values); optical permittivity −6 to −3% (3 values).", "Most alloys' measured values are films' or resonators', and laboratories differ by up to about half, so that error may not all be the method's. Strained films, GaN's piezoelectric constants and hosts other than AlN, GaN and ZnO weren't checked against measurements.", "Against denser k-meshes, in three alloys, the semilocal permittivities, stiffnesses and e33 moved by 0.2% at most, and the shears' e by under 2%.", "In 8 polar cells VASP, along our DFT code's patterns of shifts, differed on average by 12.6% in the ions' part of ε33, 1.2% in e33 and 0.3% in C33.", "In 12 nitride alloys, the standard deviation between two or three quasi-random arrangements was 0 to 8% in e33, 1 to 12% in d33f and 0 to 5% in ε33."], "doubts": ["Some of these results are doubtful; see the notes after them."], "phases": {"wurtzite": {"static_permittivity_33": {"r²SCAN+rVV10": 11.13, "r²SCAN": 11.18, "HSE06": 10.75}, "static_permittivity_11": {"r²SCAN+rVV10": 9.32, "r²SCAN": 9.35, "HSE06": 9.0}, "optical_permittivity_33": {"r²SCAN+rVV10": 5.59, "r²SCAN": 5.58, "HSE06": 5.16}, "optical_permittivity_11": {"r²SCAN+rVV10": 5.27, "r²SCAN": 5.25, "HSE06": 4.9}, "e33_C_per_m2": {"r²SCAN+rVV10": 1.37, "r²SCAN": 1.32, "HSE06": 1.39}, "e31_C_per_m2": {"r²SCAN+rVV10": -0.54, "r²SCAN": -0.51, "HSE06": -0.53}, "e15_C_per_m2": {"r²SCAN+rVV10": -0.24, "r²SCAN": -0.22, "HSE06": -0.24}, "d33_pm_per_V": {"r²SCAN+rVV10": 5.8, "r²SCAN": 5.5, "HSE06": 5.9}, "d31_pm_per_V": {"r²SCAN+rVV10": -2.5, "r²SCAN": -2.3, "HSE06": -2.5}, "d15_pm_per_V": {"r²SCAN+rVV10": -2.4, "r²SCAN": -2.2, "HSE06": -2.3}, "d33f_pm_per_V": {"r²SCAN+rVV10": 4.03, "r²SCAN": 3.89, "HSE06": 4.11}, "e31f_C_per_m2": {"r²SCAN+rVV10": -1.03, "r²SCAN": -0.98, "HSE06": -1.03}, "thickness_coupling_kt2_percent": {"r²SCAN+rVV10": 5.3, "r²SCAN": 4.9, "HSE06": 5.7}, "C33_GPa": {"r²SCAN+rVV10": 340, "r²SCAN": 339, "HSE06": 339}, "C11_GPa": {"r²SCAN+rVV10": 361, "r²SCAN": 360, "HSE06": 365}, "C12_GPa": {"r²SCAN+rVV10": 145, "r²SCAN": 142, "HSE06": 145}, "C13_GPa": {"r²SCAN+rVV10": 123, "r²SCAN": 120, "HSE06": 122}, "C44_GPa": {"r²SCAN+rVV10": 102, "r²SCAN": 102, "HSE06": 105}, "sound_speed_along_c_km_per_s": {"r²SCAN+rVV10": 9.81, "r²SCAN": 9.8, "HSE06": 9.81}, "gap_eV": {"r²SCAN+rVV10": 0.59, "r²SCAN": 0.6, "PBEsol": 0.0, "LDA": 0.24, "HSE06": 2.05}, "lattice_constants_A": {"r²SCAN+rVV10": [3.14, 5.023], "r²SCAN": [3.144, 5.031], "PBEsol": [3.127, 5.004], "LDA": [3.098, 4.966], "HSE06": [3.143, 5.018]}, "no_value": {"PBEsol": "Its gap is under 0.3 eV, so no response was calculated.", "LDA": "Its gap is under 0.3 eV, so no response was calculated."}, "what_explains_them_in_r²SCAN+rVV10": {"c_over_a": 1.6, "mean_u": 0.3819, "least_and_most_buckling_of_a_column_A": [0.52, 0.63], "volume_per_cation_site_A3": 21.44, "density_g_per_cm3": 3.733, "by_element": {"Al": {"coordination": 4.0, "bond_A": 1.891, "bader_charge_e": 2.5, "born_charge_11_33_e": [2.66, 2.79], "shift_against_N_pm_per_MV_per_cm": 0.23, "shift_against_N_pm_per_percent_of_strain": 0.92}, "Fe": {"coordination": 4.0, "bond_A": 1.968, "bader_charge_e": 1.55, "born_charge_11_33_e": [2.32, 2.63], "shift_against_N_pm_per_MV_per_cm": 0.25, "shift_against_N_pm_per_percent_of_strain": 1.34}, "N": {"coordination": 4.0, "bond_A": 1.908, "bader_charge_e": -2.26, "born_charge_11_33_e": [-2.58, -2.75]}}, "moment_muB": 60.0, "effective_polar_frequency_11_33_per_cm": [632, 574], "ions'_part_of_the_permittivity_33": {"linear": 5.54, "between fields of ±1 MV/cm": 5.54}, "with_the_ions_clamped": {"e33_C_per_m2": -0.7, "C33_GPa": 437}, "ions'_part_of_e33_C_per_m2": {"linear": 2.07, "between strains of ±0.5%": 2.07}}}}, "changes": {"from": "AlN, stress-free", "the wurtzite phase's static permittivity along c": {"r²SCAN+rVV10": 1.98, "r²SCAN": 2.01, "HSE06": 1.6, "methods_agree_on_the_sign": "yes"}, "the wurtzite phase's e33, in C/m²": {"r²SCAN+rVV10": -0.14, "r²SCAN": -0.14, "HSE06": -0.14, "methods_agree_on_the_sign": "yes"}, "the wurtzite phase's d33 with its plane clamped, in pm/V": {"r²SCAN+rVV10": 0.11, "r²SCAN": 0.08, "HSE06": 0.09, "methods_agree_on_the_sign": "yes"}, "the wurtzite phase's thickness coupling kt², in %": {"r²SCAN+rVV10": -1.5, "r²SCAN": -1.5, "HSE06": -1.4, "methods_agree_on_the_sign": "yes"}, "the wurtzite phase's C33, in GPa": {"r²SCAN+rVV10": -44, "r²SCAN": -45, "HSE06": -42, "methods_agree_on_the_sign": "yes"}}, "r²SCAN+rVV10_structure_of_the_wurtzite_phase": {"cell_A": [[9.419, 0.0, 0.0], [0.0, 10.876, 0.0], [0.0, 0.0, 10.046]], "fractional_positions": {"Al": "0.9983 0.0023 0.0011; 0.1624 0.2513 0.0017; 0.9996 0.1658 0.2508; 0.1644 0.4151 0.2495; 0.9979 0.0011 0.5008; 0.1631 0.2506 0.4995; 0.9980 0.1665 0.7509; 0.1623 0.4159 0.7520; 0.9990 0.4995 0.9993; 0.9993 0.6667 0.2522; 0.1640 0.9183 0.2514; 0.9992 0.5005 0.5021; 0.1634 0.7510 0.4998; 0.9975 0.6659 0.7492; 0.1627 0.9175 0.7491; 0.3311 0.1682 0.2503; 0.5007 0.4149 0.2499; 0.5026 0.2493 0.4971; 0.3315 0.4978 0.0007; 0.5029 0.7481 0.9991; 0.5006 0.9182 0.2518; 0.5023 0.7510 0.5013; 0.5027 0.9165 0.7484; 0.8346 0.2510 0.9996; 0.6682 0.1658 0.2524; 0.6692 0.9998 0.5001; 0.8340 0.2494 0.5011; 0.6701 0.1651 0.7475; 0.8346 0.4158 0.7501; 0.6689 0.5014 0.9985; 0.8342 0.7500 0.9998; 0.8353 0.9173 0.2516; 0.6686 0.5003 0.5015; 0.8344 0.7507 0.5015; 0.6698 0.6680 0.7505; 0.8345 0.9166 0.7492", "Fe": "0.1637 0.7489 0.9989; 0.3333 0.9979 0.0017; 0.5025 0.2503 0.0016; 0.3329 0.0002 0.4970; 0.3310 0.1676 0.7463; 0.5030 0.4164 0.7485; 0.3337 0.6652 0.2480; 0.3327 0.4981 0.4955; 0.3325 0.6700 0.7480; 0.6690 0.9989 0.0012; 0.8351 0.4156 0.2508; 0.6689 0.6678 0.2510", "N": "0.9996 0.0013 0.1907; 0.1641 0.2495 0.1913; 0.9986 0.1660 0.4401; 0.1587 0.4144 0.4375; 0.9984 0.0019 0.6898; 0.1584 0.2526 0.6880; 0.9988 0.1677 0.9406; 0.1644 0.4165 0.9417; 0.0048 0.5034 0.1882; 0.1602 0.7538 0.1959; 0.9985 0.6655 0.4418; 0.1589 0.9155 0.4399; 0.9991 0.5003 0.6914; 0.1584 0.7531 0.6893; 0.9935 0.6623 0.9376; 0.1587 0.9200 0.9367; 0.3324 0.0008 0.1989; 0.5009 0.2476 0.1982; 0.3318 0.1737 0.4401; 0.5075 0.4149 0.4392; 0.3328 0.9927 0.6941; 0.5073 0.2456 0.6850; 0.3259 0.1713 0.9439; 0.5009 0.4231 0.9447; 0.3326 0.4923 0.1910; 0.5009 0.7573 0.1864; 0.3334 0.6740 0.4461; 0.5069 0.9147 0.4401; 0.3250 0.4958 0.6925; 0.5073 0.7520 0.6893; 0.3383 0.6630 0.9463; 0.5011 0.9103 0.9358; 0.6678 0.0000 0.1971; 0.8335 0.2441 0.1887; 0.6692 0.1656 0.4414; 0.8338 0.4161 0.4467; 0.6688 0.9994 0.6899; 0.8342 0.2502 0.6904; 0.6736 0.1691 0.9352; 0.8337 0.4163 0.9405; 0.6618 0.4972 0.1864; 0.8395 0.7535 0.1890; 0.6681 0.6664 0.4464; 0.8343 0.9161 0.4414; 0.6738 0.5036 0.6902; 0.8342 0.7512 0.6906; 0.6693 0.6670 0.9404; 0.8395 0.9137 0.9384"}}, "notes_on_the_results": {"doubts": ["In r²SCAN+rVV10 the wurtzite phase's gap is under 0.6 eV, where a functional's error in the gap can weigh heavily on the responses.", "In the wurtzite phase our DFT code warned of changed_order, lower_energy_magnetic_state and unconfirmed_state."]}, "run_times": ["one phase's search with PET-MAD, and its r²SCAN+rVV10 relaxations in our DFT code, 2 runs (96 atoms): 244 to 398 s each on 8 vCPUs (Intel Xeon).", "r²SCAN+rVV10 relaxations and responses to fields and strains, for 1 phase, in our DFT code (96 atoms): 1,697 s on 16 vCPUs (AMD EPYC).", "the phases relaxed again in r²SCAN, in our DFT code, with steps from PET-MAD (96 atoms): 103 s on 8 vCPUs (Intel Xeon).", "r²SCAN relaxations and responses to fields and strains, for 1 phase, in our DFT code (96 atoms): 3,305 s on 16 vCPUs (Intel Xeon).", "the phases relaxed again in PBEsol, in our DFT code, with steps from PET-MAD (96 atoms): 706 s on 8 vCPUs (Intel Xeon).", "PBEsol relaxations and responses to fields and strains, for 1 phase, in our DFT code (96 atoms): 550 s on 16 vCPUs (Intel Xeon).", "the phases relaxed again in LDA, in our DFT code, with steps from PET-MAD (96 atoms): 726 s on 8 vCPUs (Intel Xeon).", "LDA relaxations and responses to fields and strains, for 1 phase, in our DFT code (96 atoms): 1,344 s on 16 vCPUs (Intel Xeon).", "HSE06 relaxations and responses to fields and strains, for 1 phase, in our DFT code (96 atoms): 252 s on one H100."]}